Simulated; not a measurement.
{"formula": "Mg2ZnP2", "space_group": "P3m1", "property": "point defect", "of": {"defect": "Li on Zn's site"}, "method": {"name": "DD-RSH-CAM supercell at one k-point, with the atoms held where r²SCAN left them after a search in PBEsol, and corrected for its size", "program": "VASP 6.6.1, with our DFT code for the band gap and the permittivities, and pydefect 0.10.1 for the correction", "known_error": "Four deep acceptors' levels were 0.4 to 1.2 eV deeper than measured."}, "notes": ["Charges from +1 to −1 were calculated, in a supercell of 50 atoms whose images lie 9.6 Å apart. There, at one mean-value k-point, away from Γ, VASP relaxed nine defect structures with PBEsol, and then, with r²SCAN, the best at each charge that the defect held. A relaxation stops, often at its first step in the second functional, once it is predicted to gain under 4 meV more in the first or 8 meV in the second, and that gain is counted. One that runs out of steps may have up to 50 meV left. The size correction (after Kumagai and Oba) uses a static permittivity of 22 to 26 by axis.", "Only the nearest neighbours are listed, so longer bonds may be left out.", "A shallow level's depth isn't the hybrid's own, since the model takes its mass and permittivity from the study in r²SCAN.", "The remaining notes are on the crystal's structure and ground state.", "The gap in r²SCAN is typically 20 to 30% too narrow, by our tests."], "caution": "Some of these results are doubtful; see the notes after them.", "structure": {"cell": {"a": 4.015, "c": 6.551}, "sites": [["Mg", "1a", 0, 0, 0], ["Mg", "1b", "1/3", "2/3", 0.3596], ["Zn", "1c", "2/3", "1/3", 0.7272], ["P", "1a", 0, 0, 0.6099], ["P", "1c", "2/3", "1/3", 0.1335]], "relaxed_in": "r²SCAN", "starting_structure": "a calculated one from the Materials Project"}, "values": {"host_band_gap_eV": 1.76, "stable_charges": [0, -1], "transition_levels": [{"charges": "0/-1", "above_valence_band_eV": 0.0, "below_conduction_band_eV": 1.76, "kind": "shallow acceptor"}]}, "ground_state": {"method": "r²SCAN", "program": "our DFT code", "energy_above_hull_meV_per_atom": 15, "magnetic_order": "none"}, "notes_on_the_results": {"notes": ["VASP then ran DD-RSH-CAM on two of the defect's structures and on the perfect cell, with the atoms held. Those are the states that were stable in r²SCAN or might become so, and the hybrid hasn't tested any other charge. The valence-band top is the perfect cell's highest level, moved by r²SCAN's step from its k-point to the true top, and the gap of 1.8 eV is DD-RSH-CAM's by our DFT code. DD-RSH-CAM's share of exact exchange falls from 100% at short range to 11% at long range, which is the inverse of the crystal's electronic permittivity, and is half way between at 0.4 Å.", "As the Fermi level rises through the gap, the defect's charge goes from 0 to −1. (0/−1) is shallow: no deeper state of its hole was found, and a hydrogen-like model with a calculated band mass of 0.4 free-electron masses binds it by under 0.01 eV. No positive state was found to be stable in the gap.", "Counting from the valence-band top, the study from r²SCAN's energies, in HSE06's gap of 1.7 eV, has (0/−1) shallow, under 0.01 eV from the valence-band top by a hydrogen-like model.", "At a charge of −1, it has 4 P at 2.50 to 2.83 Å and 3 Mg at 2.94 to 2.98 Å, where Zn had 4 P at 2.44 to 2.66 Å and 3 Mg at 2.93 Å.", "In DD-RSH-CAM some of the charge is in a band at a charge of 0, so that state is left out.", "These further numbers aren't settled. A state at a charge of 0 isn't counted, since some of the charge is in a band. If it is counted, then by DD-RSH-CAM's own states, at 0 and −1, (0/−1) lies 0.12 eV above the valence-band top. The energy of so spread a hole depends on the cell. At its one k-point, the perfect crystal's highest filled level lies 0.21 eV below the valence-band top, and the hole gains up to 0.21 eV by exchange with itself."]}, "run_times": {"this_property": ["Our DFT code, r²SCAN DFPT permittivity and Born charges with their ground state (5 atoms, 196 k-points, 600-point k-mesh for the density and further k-points of its own for the field's response): 67 s on 4 vCPUs (AMD EPYC).", "Our DFT code, RPA@r²SCAN dielectric matrix at one q-point with its ground state (5 atoms, 9 k-points, 821 empty bands, 150 eV screening cutoff): 16 s on 4 vCPUs (AMD EPYC).", "Our DFT code, DD-RSH-CAM single point (5 atoms, 196 k-points): 22 s on 16 vCPUs (AMD EPYC).", "Our DFT code, DD-RSH-CAM's screened stand-in single point with band energies (5 atoms, 196 k-points, bands at 3 k-points): 36 s on 16 vCPUs (AMD EPYC).", "Our DFT code, r²SCAN single point (5 atoms, 144 k-points): 5 s on 4 vCPUs (AMD EPYC).", "Our DFT code, HSE06 single point with band energies (5 atoms, 196 k-points, bands at 3 k-points): 33 s on 16 vCPUs (AMD EPYC).", "Our DFT code, r²SCAN single point with band energies (5 atoms, 243 k-points, bands at 4 k-points): 6 s on 4 vCPUs (AMD EPYC).", "Our DFT code, r²SCAN DFPT Γ-point phonons, permittivity and Born charges with their ground state (5 atoms, 196 k-points, 600-point k-mesh for the density and further k-points of its own for the field's response): 52 s on 4 vCPUs (AMD EPYC 9R45).", "pydefect, finite-size charge corrections, 9 runs: 2 to 3 s each on 4 vCPUs (AMD EPYC), summing to 22 s.", "Its runs, timed or not, include those on the perfect crystal, and the semilocal search for the defect's structures."]}}